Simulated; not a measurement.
{"formula": "BaLaCr2O8", "space_group": "C2", "property": "orbital make-up of the electronic states", "method": {"name": "r²SCAN+U (U = 1 eV on Cr), with Löwdin's projections of the states", "program": "our DFT code", "known_error": "In our tests on eleven compounds of Cr to Ni, VASP's U, which acts on other orbitals than our DFT code's, gave the d states 1 to 9 points more of the valence edge, in one made the lowest empty state another band's, and moved the d states' centre up by up to 0.4 eV and the anion's p down by up to 0.6 in the five where those were compared, while another choice of orbitals often changes a share by 10 to 60% of itself."}, "notes": ["Our DFT code projects the states on free atoms' orbitals, made orthogonal by Löwdin's method, and our own script averages over energy, so counts and shares are approximate.", "A shell's centre is the mean energy of the middle 80% of its filled states, over all its element's atoms, and its marks are the means around their 10% and 90% points. Its count includes its share of the bonds, so a formally empty shell has one too.", "What a shell has below the lowest energy that is counted, as in the 2s bands of N, O and F, is left out, so its count can be short.", "Energies are from the Fermi level, and states are counted down to −12 eV, or −17 for Ba 5p. A shell may have gaps between its marks, so its centre is a mean and needn't be a level. Weight in a distant band can pull a mark far out, and the centre too.", "The U lowers the filled states of the shell that it acts on and raises the empty ones, so these figures depend on its size.", "Densities of states are of both spins, and are converged to about 5%, except beside narrow peaks and in dips. Those at the Fermi level are averaged over about 0.1 eV, so beside a steep edge they take in its tail.", "The rest of the states lies in shells that aren't named, such as most elements' outer s, or in no orbital, as between the atoms. Most metals' empty p shells aren't projected on, so their neighbours' counts and shares take in part of that weight.", "The empty d shell of Ba is projected on for the shares, and not for the counts.", "The d shells of Ba and La are wide enough to take in part of the neighbours' states, so their weight in the filled states and at the Fermi level can be too high.", "The f shell of La is empty in the free atom, so its count is mixed in from other states, and its weight in the filled states and at the Fermi level depends much on the projection.", "These states are calculated without spin–orbit coupling, which would split Ba 5p.", "The remaining notes are on the crystal's structure and ground state.", "r²SCAN+U can choose the wrong magnetic order, or give one to a crystal that really has none."], "caution": "The crystal's structure or ground state is in some doubt; see the notes after the results.", "structure": {"cell": {"a": 9.862, "b": 5.712, "c": 7.815, "beta": 90.13}, "sites": [["Ba", "2a", 0, 0, 0], ["La", "2b", 0, 0.0491, 0.5], ["Cr", "4c", 0.1664, 0.5384, 0.7839], ["O", "4c", 0.0858, 0.2903, 0.7301], ["O", "4c", 0.0858, 0.769, 0.6976], ["O", "4c", 0.1679, 0.581, 0.9896], ["O", "4c", 0.1735, 0.0283, 0.2881]], "relaxed_in": "r²SCAN+U (U = 1 eV on Cr)", "starting_structure": "a calculated one from the Alexandria database"}, "values": {"filled_shells": {"Ba 5p": {"electrons_per_atom": 5.9, "centre_eV": -12.68, "lower_mark_eV": -12.8, "upper_mark_eV": -12.1}, "La 5d": {"electrons_per_atom": 1.0, "centre_eV": -5.17, "lower_mark_eV": -6.4, "upper_mark_eV": -2.8}, "La 4f": {"electrons_per_atom": 0.2, "centre_eV": -4.2, "lower_mark_eV": -5.7, "upper_mark_eV": -2.5}, "Cr 3d": {"electrons_per_atom": 3.9, "centre_eV": -5.77, "lower_mark_eV": -6.3, "upper_mark_eV": -3.6}, "O 2p": {"electrons_per_atom": 4.7, "centre_eV": -4.41, "lower_mark_eV": -6.1, "upper_mark_eV": -3.0}}, "states_at_the_fermi_level_per_eV_per_atom": 0.52, "mean_states_per_eV_per_atom_in_ranges_from_the_fermi_level": {"−1.5 to 0 eV": 0.056, "−0.3 to 0 eV": 0.28, "0 to 0.3 eV": 0.28, "0 to 1.5 eV": 0.33}, "shares_at_the_fermi_level_percent": {"Cr 3d": 49, "O 2p": 40, "La 5d": 4, "La 4f": 1, "Ba 5d": 1, "the rest": 5}, "states_at_the_fermi_level_per_eV_per_atom_of_its_element": {"Ba 5d": 0.057, "La 5d": 0.22, "La 4f": 0.063, "Cr 3d": 1.52, "O 2p": 0.31}}, "ground_state": {"method": "r²SCAN+U", "program": "our DFT code", "energy_above_hull_meV_per_atom": 116, "magnetic_order": "ferromagnetic", "kind_of_order_is_decided_in_this_method": false}, "notes_on_the_results": {"notes": ["Within 1.5 eV of the Fermi level the density of states, per eV and atom and averaged over about 0.1 eV, is highest (0.55) at the upper end of that range. Unaveraged, it is under 0.002, as in a gap or a very light band, from about −2.57 to −0.22 eV.", "The remaining notes are on the crystal's structure and ground state.", "The crystal's relaxation began in space group P-3m1 with 12 atoms in the primitive cell, and didn't keep that symmetry.", "The magnetic order is undecided, since the lowest states are too close to rank with confidence.", "The electrons with a U may settle in several states, and this is the lowest that a search found in this cell.", "The ground state's Fermi level lies about 0.2 eV above a gap of about 2.4 eV, with 1 electron between them for every 12 atoms.", "The crystal comes out as a metal with its U, which suits insulators: a U favours moments, and an order of charges or orbitals that would open a gap can be missed."]}, "run_times": {"this_property": ["Our DFT code, r²SCAN+U single point with density of states, 2 runs (12 atoms, 245 k-points, 1,521-point k-mesh for the density of states, spin-polarised): 3.7 to 4.0 min each on 16 vCPUs (Intel Xeon).", "Of these, the runs added for the analysis of the shells (methods run: r²SCAN+U) used 59 vCPU-minutes.", "Of these, the runs added for the analysis of the Fermi level (methods run: r²SCAN+U) used 64 vCPU-minutes.", "A calculation may also rest on runs that weren't added for it."]}}